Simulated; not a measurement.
{"material": "TiAl₃ on AlN(000-1)", "family": "contacts to nitride semiconductors", "design": {"semiconductor": "AlN", "face": "(000-1)", "contact": "TiAl3"}, "name": "TiAl₃ on AlN(000-1)", "semiconductor": "AlN", "semiconductor_face": "(000-1)", "contact": "TiAl3", "contact_structure": "D0₂₂", "contact_space_group": "I4/mmm", "spin": "none, so any magnetic order is left out", "terminating_element": null, "segregated_element": null, "method": "Periodic cells of alternating semiconductor and contact, each with two interfaces and its own orientation of the contact, which takes the strain. The learned potential PET-MAD chose each cell's endings and arrangement. Our DFT code then relaxed all but the semiconductor's middle in r²SCAN (PAW, 480 eV). A barrier joins r²SCAN's Fermi level to the bulk's HSE06 band edges through the electrostatic potential in that middle, with spin–orbit coupling in the valence edge. It is the named face's, and the interface energy is the mean of that face's and the opposite one's. The interface energy is against the bulk semiconductor and the strained contact, whose strain energy is the learned potential's, at the chemical potentials given, which are in the middle of any range that is left free, and against the pure element for any added atoms. That with no reservoir has each cell at the potentials that favour it least, of those that the two crystals allow. A relaxation has settled once its forces are under 0.12 eV/Å and the next step promises under 0.03 eV, or once they are under 0.35 eV/Å and two steps have gained under 0.03 eV.", "check_against_measurements": {"summary": "This method failed its comparison with measurements on such contacts. Against published electron barriers of 13 contacts on GaN and AlN, it was 1.16 eV off (root mean square), though studies of n-type and p-type layers differ by more than that among themselves. Within one study, the difference between two contacts was 1.00 eV off, which is worse than the 0.42 eV of predicting none. AlGaN₂, BN, most compounds and interface energies are unchecked. That comparison came before the search was made to favour stoichiometric faces, and a rerun of most of its cases was still worse than predicting none. The calculated gaps of GaN and AlN are 3.15 and 5.61 eV, against a measured 3.43 (Liu et al., MRS Proceedings) and 6.02 (Physical Review B 82, 075208, 2010). So these values are this method's, and aren't known to be a real contact's.", "properties": {}}, "notes": ["with one cell, the barrier is that of the arrangement found, and another search could give a different one", "on this polar face the barrier is rough, as the potential's slope in the semiconductor's middle is followed in a straight line to the face", "every interface is clean and at 0 K; the search lets the outer 3 to 4 Å of each crystal mix, which for a reactive metal can take up most or all of the contact, as that may be only 11 Å thick", "the search is short and can miss the lowest arrangement, and the barriers have no image lowering or band bending", "the k-mesh is shifted to leave out the zone's centre, so states at a band's very edge aren't sampled; a negative barrier means that the Fermi level lies in the band, and its size is rough", "VASP supplied the band edges' small steps from the k-mesh to the true extrema, and the spin–orbit shift", "in choosing the cells, any more or less N than a stoichiometric face has was priced at whichever end of the semiconductor's range of chemical potentials favours it least", "the search could add or remove outer atoms, so the element that meets the contact needn't be the one that usually ends this face"], "electron_barrier_eV": 1.76, "hole_barrier_eV": 3.85, "hse06_band_gap_eV": 5.61, "interface_energy_J_per_m2": 1.78, "interface_energy_with_no_reservoir_J_per_m2": 2.06, "values_are": "means over the cells", "cells_without_a_result": 0, "barrier_standard_error_eV": 0.27, "barrier_standard_error_is": "from the 0.27 eV by which such a contact's cells usually scatter", "chemical_potentials_against_the_elements_eV": {"Al": -0.29, "N": -2.97, "Ti": -0.87}, "cells": [{"contact_face": "(001)", "contact_strains_percent": [-0.5, -4.3], "area_angstrom2": 41.8, "formula": "Al77N45Ti9", "electron_barrier_eV": 1.76, "hole_barrier_eV": 3.85, "interface_energy_J_per_m2": 1.78, "rough_electron_barrier_at_the_opposite_face_eV": 2.94, "k_mesh": [6, 4, 1], "largest_force_eV_per_angstrom": 0.025, "relaxation_settled": true, "thickest_mixed_layer_angstrom": 0.0, "contact_atoms": 41, "contact_atoms_over_3.6_angstrom_from_the_semiconductors": 30, "structure_from_the_learned_potential": {"lattice_angstrom": [[4.659, 2.69, 0.0], [-6.212, 5.38, 0.0], [0.127, 2.756, 37.93]], "species": ["Ti", "Ti", "Al", "Al", "Ti", "Al", "Al", "Al", "Al", "Al", "Al", "Al", "Al", "Al", "Al", "Al", "Al", "N", "N", "N", "N", "N", "Al", "Al", "Al", "Al", "Al", "N", "N", "N", "N", "N", "Al", "Al", "Al", "Al", "Al", "N", "N", "N", "N", "N", "Al", "Al", "Al", "Al", "Al", "N", "N", "N", "N", "N", "Al", "Al", "Al", "Al", "Al", "N", "N", "N", "N", "N", "Al", "Al", "Al", "Al", "Al", "N", "N", "N", "N", "N", "Al", "Al", "Al", "Al", "Al", "N", "N", "N", "N", "N", "Al", "Al", "Al", "Al", "Al", "N", "N", "N", "N", "N", "Al", "Al", "Al", "Al", "Al", "N", "N", "N", "N", "N", "Al", "Al", "Al", "Al", "Al", "Ti", "Ti", "Al", "Ti", "Al", "Al", "Al", "Al", "Al", "Al", "Al", "Al", "Al", "Al", "Al", "Ti", "Ti", "Ti", "Al", "Al", "Al", "Al", "Al", "Al"], "cartesian_positions_angstrom": [[3.226, 3.074, -15.04], [-0.393, 3.968, -15.039], [0.901, 1.728, -15.049], [-2.722, 2.627, -15.047], [-4.035, 4.856, -15.023], [-1.71, 6.2, -15.03], [-5.847, 5.311, -12.98], [0.112, 5.754, -12.978], [-0.913, 2.176, -12.958], [1.418, 3.52, -12.952], [-3.506, 6.669, -12.886], [-2.199, 4.411, -12.887], [1.559, 2.679, -10.276], [-1.558, 2.699, -10.272], [-3.079, 5.393, -10.261], [0.001, 5.389, -10.251], [-1.545, 8.063, -10.249], [0.003, 3.588, -9.674], [3.108, 3.587, -9.674], [-4.653, 6.276, -9.658], [-3.103, 3.591, -9.655], [-1.542, 6.281, -9.632], [0.0, 3.586, -7.751], [3.105, 3.587, -7.751], [1.554, 0.897, -7.744], [-3.106, 3.588, -7.743], [-1.552, 6.276, -7.732], [1.553, 2.691, -7.182], [-1.552, 2.689, -7.181], [-0.001, 0.003, -7.176], [0.003, 5.376, -7.175], [-3.108, 5.379, -7.172], [-3.106, 5.379, -5.261], [-1.551, 2.689, -5.266], [0.002, 5.378, -5.263], [-0.0, 0.002, -5.263], [1.554, 2.69, -5.266], [1.553, 0.897, -4.687], [-3.105, 3.585, -4.688], [-1.552, 6.276, -4.689], [3.105, 3.586, -4.688], [0.0, 3.585, -4.688], [1.553, 0.897, -2.781], [-3.106, 3.586, -2.781], [-1.553, 6.276, -2.781], [3.106, 3.586, -2.781], [0.0, 3.586, -2.781], [-3.106, 5.38, -2.193], [-1.553, 2.69, -2.193], [0.0, 5.38, -2.193], [0.0, 0.0, -2.193], [1.553, 2.69, -2.193], [-3.106, 5.38, -0.294], [-1.553, 2.69, -0.294], [0.0, 5.38, -0.294], [0.0, 0.0, -0.294], [1.553, 2.69, -0.294], [1.553, 0.897, 0.294], [-3.106, 3.586, 0.294], [-1.553, 6.276, 0.294], [3.106, 3.586, 0.294], [0.0, 3.586, 0.294], [1.553, 0.897, 2.193], [-3.106, 3.586, 2.193], [-1.553, 6.276, 2.193], [3.106, 3.586, 2.193], [0.0, 3.586, 2.193], [-3.106, 5.38, 2.781], [-1.553, 2.69, 2.781], [0.0, 5.38, 2.781], [0.0, 0.0, 2.781], [1.553, 2.69, 2.781], [-3.104, 5.378, 4.672], [-1.552, 2.692, 4.672], [0.001, 5.379, 4.669], [0.001, -0.001, 4.671], [1.553, 2.691, 4.67], [1.554, 0.896, 5.277], [-3.109, 3.584, 5.286], [-1.55, 6.274, 5.284], [3.106, 3.588, 5.278], [0.0, 3.589, 5.286], [-4.656, 6.274, 7.157], [3.105, 3.591, 7.158], [-3.112, 3.582, 7.169], [-1.549, 6.273, 7.168], [0.001, 3.591, 7.17], [4.656, 2.692, 7.772], [1.556, 2.686, 7.777], [-3.103, 5.375, 7.781], [-1.553, 2.696, 7.785], [-0.003, 5.378, 7.822], [-0.007, 0.018, 9.64], [1.57, 2.676, 9.648], [-3.1, 5.373, 9.65], [-1.552, 2.702, 9.656], [-0.003, 5.377, 9.715], [-4.655, 6.255, 10.263], [3.1, 3.606, 10.266], [-1.577, 6.298, 10.294], [0.023, 3.56, 10.302], [-3.102, 3.589, 10.31], [-1.706, 6.619, 12.174], [0.122, 3.2, 12.177], [2.931, 3.785, 12.184], [-4.537, 6.052, 12.184], [-3.093, 3.593, 12.234], [2.306, 2.236, 14.206], [-0.175, 6.793, 14.264], [-0.023, 0.887, 14.298], [-1.402, 3.061, 14.268], [0.932, 4.46, 14.321], [-2.515, 5.397, 14.327], [-0.788, 4.93, 16.428], [2.781, 3.997, 16.409], [-4.368, 5.857, 16.408], [-3.118, 3.584, 16.429], [0.451, 2.656, 16.41], [-2.035, 7.198, 16.41], [-0.256, 6.732, 18.572], [-1.323, 3.126, 18.572], [2.309, 2.235, 18.57], [-0.019, 0.891, 18.566], [-2.583, 5.39, 18.569], [1.008, 4.471, 18.569], [-2.087, 7.171, 20.724], [-3.108, 3.594, 20.722], [0.496, 2.68, 20.724], [-4.416, 5.825, 20.726], [-0.776, 4.935, 20.72], [2.824, 4.029, 20.725]]}, "structure_relaxed_in_r2scan": {"lattice_angstrom": [[4.659, 2.69, 0.0], [-6.212, 5.38, 0.0], [0.134, 2.769, 37.884]], "species": ["Ti", "Ti", "Al", "Al", "Ti", "Al", "Al", "Al", "Al", "Al", "Al", "Al", "Al", "Al", "Al", "Al", "Al", "N", "N", "N", "N", "N", "Al", "Al", "Al", "Al", "Al", "N", "N", "N", "N", "N", "Al", "Al", "Al", "Al", "Al", "N", "N", "N", "N", "N", "Al", "Al", "Al", "Al", "Al", "N", "N", "N", "N", "N", "Al", "Al", "Al", "Al", "Al", "N", "N", "N", "N", "N", "Al", "Al", "Al", "Al", "Al", "N", "N", "N", "N", "N", "Al", "Al", "Al", "Al", "Al", "N", "N", "N", "N", "N", "Al", "Al", "Al", "Al", "Al", "N", "N", "N", "N", "N", "Al", "Al", "Al", "Al", "Al", "N", "N", "N", "N", "N", "Al", "Al", "Al", "Al", "Al", "Ti", "Ti", "Al", "Ti", "Al", "Al", "Al", "Al", "Al", "Al", "Al", "Al", "Al", "Al", "Al", "Ti", "Ti", "Ti", "Al", "Al", "Al", "Al", "Al", "Al"], "cartesian_positions_angstrom": [[3.207, 3.063, -15.043], [-0.406, 3.943, -15.042], [0.889, 1.705, -15.02], [-2.744, 2.613, -15.021], [-4.049, 4.839, -15.016], [-1.719, 6.184, -14.988], [-5.868, 5.296, -12.936], [0.096, 5.727, -12.936], [-0.926, 2.18, -12.964], [1.422, 3.492, -12.96], [-3.507, 6.642, -12.864], [-2.214, 4.409, -12.848], [1.559, 2.684, -10.29], [-1.557, 2.699, -10.289], [-3.077, 5.397, -10.272], [-0.01, 5.394, -10.292], [-1.547, 8.056, -10.29], [0.002, 3.589, -9.682], [3.108, 3.589, -9.68], [-4.655, 6.276, -9.668], [-3.105, 3.59, -9.667], [-1.546, 6.281, -9.629], [0.001, 3.589, -7.775], [3.108, 3.588, -7.774], [1.554, 0.897, -7.766], [-3.106, 3.588, -7.766], [-1.551, 6.278, -7.751], [1.554, 2.693, -7.177], [-1.55, 2.691, -7.176], [-0.0, 0.006, -7.166], [0.004, 5.378, -7.166], [-3.108, 5.379, -7.165], [-3.107, 5.38, -5.271], [-1.552, 2.69, -5.277], [0.002, 5.378, -5.272], [-0.0, 0.003, -5.272], [1.553, 2.691, -5.277], [1.553, 0.899, -4.676], [-3.104, 3.586, -4.676], [-1.552, 6.277, -4.678], [3.105, 3.588, -4.677], [0.0, 3.586, -4.677], [1.553, 0.897, -2.781], [-3.106, 3.586, -2.781], [-1.553, 6.276, -2.781], [3.106, 3.586, -2.781], [0.0, 3.586, -2.781], [-3.106, 5.38, -2.193], [-1.553, 2.69, -2.193], [0.0, 5.38, -2.193], [0.0, 0.0, -2.193], [1.553, 2.69, -2.193], [-3.106, 5.38, -0.294], [-1.553, 2.69, -0.294], [0.0, 5.38, -0.294], [0.0, 0.0, -0.294], [1.553, 2.69, -0.294], [1.553, 0.897, 0.294], [-3.106, 3.586, 0.294], [-1.553, 6.276, 0.294], [3.106, 3.586, 0.294], [0.0, 3.586, 0.294], [1.553, 0.897, 2.193], [-3.106, 3.586, 2.193], [-1.553, 6.276, 2.193], [3.106, 3.586, 2.193], [0.0, 3.586, 2.193], [-3.106, 5.38, 2.781], [-1.553, 2.69, 2.781], [0.0, 5.38, 2.781], [0.0, 0.0, 2.781], [1.553, 2.69, 2.781], [-3.104, 5.378, 4.679], [-1.552, 2.691, 4.679], [0.001, 5.379, 4.676], [0.001, -0.0, 4.678], [1.554, 2.691, 4.677], [1.555, 0.897, 5.271], [-3.108, 3.584, 5.278], [-1.55, 6.275, 5.276], [3.107, 3.588, 5.272], [0.001, 3.589, 5.278], [-4.655, 6.275, 7.165], [3.107, 3.592, 7.166], [-3.109, 3.582, 7.175], [-1.548, 6.273, 7.173], [0.004, 3.591, 7.176], [4.658, 2.692, 7.754], [1.558, 2.687, 7.762], [-3.102, 5.376, 7.759], [-1.549, 2.697, 7.766], [-0.001, 5.378, 7.798], [-0.006, 0.016, 9.643], [1.575, 2.678, 9.657], [-3.105, 5.372, 9.651], [-1.545, 2.706, 9.663], [-0.004, 5.379, 9.713], [-4.655, 6.253, 10.228], [3.106, 3.612, 10.236], [-1.579, 6.297, 10.26], [0.031, 3.567, 10.276], [-3.099, 3.589, 10.267], [-1.714, 6.588, 12.15], [0.129, 3.22, 12.16], [2.956, 3.77, 12.15], [-4.535, 6.06, 12.146], [-3.087, 3.617, 12.187], [2.298, 2.238, 14.162], [-0.185, 6.778, 14.224], [-0.022, 0.885, 14.242], [-1.405, 3.068, 14.225], [0.941, 4.455, 14.315], [-2.535, 5.403, 14.326], [-0.795, 4.926, 16.413], [2.786, 4.0, 16.398], [-4.387, 5.849, 16.398], [-3.126, 3.58, 16.42], [0.45, 2.657, 16.4], [-2.048, 7.193, 16.404], [-0.268, 6.726, 18.574], [-1.325, 3.125, 18.571], [2.304, 2.234, 18.555], [-0.024, 0.888, 18.537], [-2.598, 5.382, 18.542], [1.004, 4.47, 18.541], [-2.094, 7.168, 20.7], [-3.118, 3.587, 20.698], [0.488, 2.676, 20.698], [-4.427, 5.82, 20.699], [-0.787, 4.931, 20.695], [2.82, 4.025, 20.698]]}}], "notes_on_the_results": {"notes": ["the search could add or remove atoms at the chemical potentials given, as if from a reservoir, and the interface energy includes what that gained; had the two crystals been their only source, with pure elements left over, the same cells would give 2.06 J/m², or less if those elements reacted in turn"]}, "run_times": ["structure search with the learned potential PET-MAD (131 atoms): 666 s on 16 vCPUs (AMD EPYC).", "r²SCAN relaxation in our DFT code (131 atoms): 275 s on 16 vCPUs (Intel Xeon).", "r²SCAN single point in our DFT code (131 atoms): 571 s on 16 vCPUs (Intel Xeon)."]}